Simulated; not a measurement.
{"formula": "Al4B6O15", "space_group": "R3", "property": "point defect", "of": {"defect": "B on Al's site", "site": ["Al", "3a", 0, 0, 0]}, "method": {"name": "r²SCAN supercell at one k-point, searched from several starting structures in PBEsol, corrected for its size, and set against HSE06's band edges", "program": "VASP 6.6.1, with our DFT code for the band edges and the permittivity, and pydefect 0.10.1 for the correction", "known_error": "This sort of defect wasn't checked systematically, but donors' levels deeper than 0.1 eV were 0.4 eV from measured ones on average, and anion vacancies' 0.6 eV, and localised holes were up to 0.8 eV too deep; formation energies were 0.5 eV off for Schottky and Frenkel pairs, nearly all in halides, and a like calculation of neutral oxygen vacancies was 0.8 eV off."}, "notes": ["The remaining notes are on the crystal's structure and ground state.", "The gap in r²SCAN is typically 20 to 30% too narrow, by our tests."], "caution": "Some of these results are doubtful; see the notes after them.", "values": {"host_band_gap_eV": 7.76, "stable_charges": [1, 0, -1, -2], "transition_levels": [{"charges": "+1/0", "above_valence_band_eV": 1.74, "below_conduction_band_eV": 6.02, "kind": "hole localised at the defect"}, {"charges": "0/-1", "above_valence_band_eV": 5.92, "below_conduction_band_eV": 1.84}, {"charges": "-1/-2", "above_valence_band_eV": 6.67, "below_conduction_band_eV": 1.1}], "formation_energy_with_fermi_level_at_valence_band_top_eV": {"+1": 0.56, "0": 2.31, "-1": 8.22, "-2": 14.89}, "formation_energy_with_fermi_level_in_mid_gap_eV": 2.31, "growth_for_these_energies": {"favours_the_defect": "most", "chemical_potentials_from_elements_at_0_K_eV": {"B": -0.19, "Al": -2.3}, "in_equilibrium_with": ["solid B₂O₃ from the Materials Project"]}, "opposite_growth": {"chemical_potentials_from_elements_at_0_K_eV": {"B": -4.77, "Al": -6.71}, "in_equilibrium_with": ["solid Al₈O₅(BO₄)(BO₃)₃"], "adds_to_formation_energy_eV": 0.16}, "unpaired_electrons": {"+1": 1, "0": 0, "-1": 1, "-2": 0}, "capture_of_a_carrier": {"charge_before": -1, "captures": "hole", "zero_phonon_line_eV": 5.92, "relaxation_energy_eV": 2.03, "mean_phonon_energy_meV": 100, "huang_rhys_factor": null, "classical_barrier_to_nonradiative_capture_eV": 1.87, "emission_peak_if_radiative_eV": 3.89, "emission_width_at_300_K_eV": 1.08}}, "structure": {"cell": {"a": 11.44, "c": 6.48}, "sites": [["Al", "3a", 0, 0, 0], ["Al", "9b", 0.0243, 0.7675, 0.0578], ["B", "9b", 0.185, 0.0422, 0.3136], ["B", "9b", 0.1968, 0.1356, 0.6579], ["O", "9b", 0.0578, 0.155, 0.1805], ["O", "9b", 0.0702, 0.6844, 0.2594], ["O", "9b", 0.1549, 0.1176, 0.8594], ["O", "9b", 0.1622, 0.0274, 0.5254], ["O", "9b", 0.1748, 0.7979, 0.8999]], "relaxed_in": "r²SCAN", "starting_structure": "a calculated one from the Materials Project"}, "ground_state": {"method": "r²SCAN", "program": "our DFT code", "energy_above_hull_meV_per_atom": 0, "magnetic_order": "none"}, "notes_on_the_results": {"notes": ["Charges from +2 to −2 were calculated, in a supercell of 100 atoms whose images lie 10.9 Å apart. There, at one mean-value k-point, away from Γ, VASP relaxed 21 defect structures with PBEsol, and then, with r²SCAN, the best at each charge that the defect held. A relaxation stops, often at its first step in the second functional, once it is predicted to gain under 4 meV more in the first or 8 meV in the second, and that gain is counted. One that runs out of steps may have up to 50 meV left. The size correction (after Kumagai and Oba) uses a static permittivity of 5.2 to 6.0 by axis. Of two sites it is on the one that is lowest at a charge of 0, by 0.35 eV in PBEsol. Its other charges were started only there, and on another site its levels may differ.", "Aligned by the mean electrostatic potential, HSE06's valence-band top lies 0.90 eV below r²SCAN's, and its conduction-band bottom 0.27 eV above r²SCAN's, whose gap is 6.59 eV with the supercell's settings. Unless it is said below, a deep level stays put while those edges move, so its depth changes by that edge's shift.", "At the level (+1/0) the hole is localised on a single O (one with 1 Al and 1 B neighbours). Its energy is taken from the orbital that it empties, in the distorted cell with that orbital filled, since r²SCAN would spread it out, and moves with the valence-band top from r²SCAN to HSE06.", "At a charge of 0, it has 4 O at 1.46 to 1.61 Å, where Al had 6 O at 1.84 to 1.94 Å (of which 2 O are now 2.65 to 2.90 Å away), and lies 0.5 Å off the site, and one B atom has moved 0.8 Å towards the defect's site. At a charge of −1, with one unpaired electron and 75% of the atoms' spin on one B, it has 3 O at 1.50 Å, where Al had 6 O at 1.84 to 1.94 Å (of which 3 O are now 2.77 Å away), and lies 0.5 Å off the site. At a charge of −2, it has 3 O at 1.46 to 1.58 Å and 1 B at 1.68 Å, where Al had 6 O at 1.84 to 1.94 Å (of which 3 O are now 3.15 to 3.32 Å away), and lies 1.3 Å off the site. At a charge of +1 the defect has the localised hole. 83% of its orbital is on one O, with 6% on another O nearby. The first O's bond to B, of 1.31 Å, lengthens by 0.07 Å, and its bond to Al, of 1.75 Å, lengthens by 0.19 Å. The angle between those two bonds closes from 177° to 167°.", "At a charge of −1 the defect can capture a hole from the valence-band top, which frees 5.92 eV. The atoms then move, by 6.9 amu^½ Å in mass-weighted distance, and give 2.03 eV to phonons, so the emission peaks at 3.89 eV. Of that relaxation, 0.41 eV is the correction for the cell's size, mostly for the ions' polarisation beyond it. The motion and its forces are only those within the cell. By the forces that set off that motion, the phonons' mean energy is 100 meV, and so the Huang–Rhys factor is 20. That makes the band 1.06 eV wide at half its height in the cold, and 1.08 eV at 300 K. The two states' parabolas cross 1.9 eV up, which is the classical barrier to capture without light. Any error in HSE06's gap passes into these energies. Stiff modes rule the phonons' mean energy, and far softer ones the atoms' motion, so that Huang–Rhys factor can't be trusted. The hole is taken from its band's edge, though by this method it first traps itself in this crystal, by 0.89 eV, which would lower the zero-phonon line by as much. In our tests in GaN, this method's emission peaks were 0.15 to 0.9 eV too low.", "By this method a hole also traps itself in the perfect crystal, by 0.89 eV, so no more than the rest of its depth binds it to the defect.", "O₂ is taken as no richer than at 1000 K and 1 bar, and all else is at 0 K. With the Fermi level less than 0.32 eV below the conduction-band bottom its energy is below zero, so it would form until it had pushed the Fermi level back.", "The size correction reaches 1.5 eV, so the energy at a charge of −2 is less sure. By this method, the last electron at a charge of −2 is bound hardly more deeply, if at all, than one that traps itself in the perfect crystal, which gains 1.02 eV with its self-interaction avoided. So it may belong or pass to the host, and that charge may not be stable. An electron that might trap itself beside it wasn't sought. Only the nearest neighbours are listed, so longer bonds may be left out. HSE06 often makes so wide a gap too narrow, by a few tenths of an eV or, in the widest, by over 2 eV, so levels may lie further from one edge or both than is given, and one just inside the true gap may be missed. The edges' error also passes into the formation energies of charged states, and of those with a shallow or localised carrier."]}, "run_times": {"this_property": ["Our DFT code, r²SCAN single point (25 atoms, 54 k-points): 15 s on 4 vCPUs (AMD EPYC).", "Our DFT code, HSE06 single point (25 atoms, 3×3×3 k-mesh): 25 s on 16 vCPUs (AMD EPYC).", "Our DFT code, r²SCAN single point with band energies (25 atoms, 80 k-points, bands at 4 k-points): 16 s on 4 vCPUs (AMD EPYC).", "Our DFT code, r²SCAN DFPT Γ-point phonons, permittivity and Born charges with their ground state (25 atoms, 54 k-points, further k-points of its own for the field's response): 46 s on 16 vCPUs (AMD EPYC).", "pydefect, finite-size charge corrections, 28 runs: 2 to 5 s each on 4 vCPUs, summing to 68 s.", "Its runs, timed or not, include those on the perfect crystal, and any on an element, but not those behind its hull of competing phases."]}}